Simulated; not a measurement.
{"formula": "Fe2Rh5Ga", "space_group": "Pbam", "property": "magnetic ground state among collinear orders", "method": {"name": "r²SCAN", "program": "dft", "known_error": "On metals of V to Ni other than oxides and halides in our tests, it told rightly whether a magnet has a net moment or is an antiferromagnet in 82 of 96, made strong magnets' net moments 14% too large on average, and gave moments to 13 of 22 that have no magnetic order. Its competing phases and elements may have used any of our builds. Put on one zero, their energies agreed within 0.13 meV per atom in nine of ten, but about one magnetic run in fifty ended in another state."}, "notes": ["The moments are spins alone, and a site's is that within a sphere whose radius is about 0.4 of its atom's shortest bond.", "A label such as Rh1 counts that element's sites, in the structure's order.", "The polarisation is averaged over about 0.1 eV.", "Moments that are too large can reverse the polarisation's sign, as they do in iron.", "r²SCAN puts the magnetic metals Cr, Fe and Co too low in energy beside many of their compounds, so one that has been made can seem unstable, most of all where that element is among its competing phases.", "In our tests r²SCAN made most magnetic metals' net moments too large, a few by over half. A weak moment can be several times too large, and even a large one may not be real."], "caution": "Some of these results are doubtful; see the notes after them.", "values": {"magnetic_order": "ferromagnetic", "kind_of_order_is_decided_in_this_method": true, "net_moment_μB_per_formula_unit": 9.64, "magnetisation_T": 1.04, "site_moments_μB": {"Fe": 3.42, "Rh1": 0.7, "Rh2": 0.58, "Rh3": 0.67, "Ga": -0.04}, "spin_polarisation_at_fermi_level_percent": 8, "list_of_orders": [{"order": "parallel spins", "energy_meV_per_magnetic_atom": 0}, {"order": "spins opposed in none of the Fe–Fe pairs at 3.29 Å, none at 3.52 Å and half at 4.05 Å", "energy_meV_per_magnetic_atom": 51}, {"order": "spins opposed in none of the Fe–Fe pairs at 3.29 Å, none at 3.52 Å and all at 4.05 Å", "energy_meV_per_magnetic_atom": 76}, {"order": "spins opposed in none of the Fe–Fe pairs at 3.29 Å, all at 3.52 Å and none at 4.05 Å", "energy_meV_per_magnetic_atom": 80}, {"order": "spins opposed in all of the Fe–Fe pairs at 3.29 Å, none at 3.52 Å and none at 4.05 Å", "energy_meV_per_magnetic_atom": 81}]}, "structure": {"cell": {"a": 5.243, "b": 10.215, "c": 4.051}, "sites": [["Fe", "4g", 0.1704, 0.1352, 0], ["Rh", "2b", 0, 0, 0.5], ["Rh", "4g", 0.1817, 0.3874, 0], ["Rh", "4h", 0.1059, 0.7394, 0.5], ["Ga", "2d", 0, 0.5, 0.5]], "relaxed_in": "r²SCAN", "starting_structure": "a calculated one from the Alexandria database"}, "ground_state": {"method": "r²SCAN", "program": "dft", "energy_above_hull_meV_per_atom": 49}, "notes_on_the_results": {"notes": ["By their coarse meshes of k-points, the list's energies can be several meV off.", "This is the lowest state found from 15 collinear starts. The list's distances and energies, per Fe, are from rougher runs with fewer k-points, on the structure relaxed from parallel spins. With the two compared states relaxed and with the full k-points, the best other state of short period (spins opposed in none of the pairs at 3.29 Å, none at 3.52 Å and all at 4.05 Å) lies 54 meV per Fe higher. An order that turns over less often, as with two layers up and two down, or unevenly, as with one spin in four, lies closer to parallel spins, at +44 meV per Fe with the full k-points, but isn't counted as the best other state. The list leaves out further states, from +81 up.", "The best other state, which lay at +76 meV per Fe in the rougher runs, has relaxed into a structure that differs from the ground state's by a strain of up to 2.5% and shifts of up to 0.14 Å. A start with parallel spins that is relaxed from there reaches no clearly lower form."]}}